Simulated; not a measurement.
{"formula": "Bi6GeTe10", "space_group": "R-3m", "property": "Seebeck coefficient against doping and temperature", "of": {"carriers": "electrons"}, "method": {"name": "Boltzmann equation at a constant relaxation time, on HSE06's bands with spin–orbit coupling, as our own script fitted them to its levels and r²SCAN's", "program": "The DFT code and BoltzTraP2 26.3.1", "known_error": "In our tests on five undoped semimetals at 300 K, it had the wrong sign in two, and missed the measured coefficients by 8 to 79 μV/K, while it gave another, Fe₂VAl, a false gap of about 1 eV. In later tests with the DFT code on ScAs and WSi₂, whose bands overlap by over 1 eV, it had the right signs, and missed their small coefficients by up to 7 μV/K. In our tests on 16 doped crystals with gaps under 1 eV in r²SCAN, it missed 66 measured coefficients by 20 μV/K in the median, and nine in ten by under 70. Our checks add no k-points between the lines that a note describes, so a value can occasionally be off by several times what they show, above all where many bands cross near an edge, as in a supercell. The valence and conduction bands come so close near the Fermi level that the interpolation may not follow them, which our checks wouldn't show. That can put the mean conductivities about 10% off, the first set's mean coefficients about 10% or 10 μV/K, whichever is more, and the other values perhaps further."}, "notes": ["Each mass is that of one parabolic band with as many electrons and the same conductivity or Seebeck coefficient. Those are of the electrons alone, and count the undoped crystal's own among them.", "While one sign of carrier conducts, the coefficient depends on how the relaxation time changes with energy, and not on its length. The second set of values has scattering in proportion to the density of states, which in doped crystals missed measurements by more, nearly always falling short, and sometimes had the wrong sign.", "Doping only moves the Fermi level in the static crystal's bands, which is crude at 10²¹ per cm³. Phonon drag and polarons are left out, and whether the crystal can be so doped or so heated isn't calculated.", "The remaining notes are on the crystal's structure and ground state.", "Without spin–orbit coupling, the gap in r²SCAN+rVV10 of a compound of Pb, Bi or Po can be far wider than the real one, as it is in PbTe and Bi₂Te₃.", "With spin–orbit coupling a gap in r²SCAN+rVV10 is usually too narrow, so it needn't be nearer the real one than the gap without."], "caution": "Some of these results are doubtful; see the notes after them.", "values": {"net_doping_per_cm3": [1e+18, 1e+19, 1e+20, 1e+21], "seebeck_coefficient_microvolt_per_K": {"300 K": [-97, -131, -54, null], "600 K": [-10, -87, -96, null], "900 K": [-14, -40, -115, null]}, "seebeck_coefficient_with_scattering_by_density_of_states_microvolt_per_K": {"300 K": [-36, -23, -34, null], "600 K": [-42, -43, -46, null], "900 K": [-53, -54, -52, null]}, "seebeck_coefficient_by_axis_microvolt_per_K": {"a": {"300 K": [-101, -131, -55, null], "600 K": [-25, -96, -95, null], "900 K": [-30, -54, -115, null]}, "c": {"300 K": [84, -114, null, null], "600 K": [272, 182, -103, null], "900 K": [null, null, null, null]}}, "conductivity_over_relaxation_time_1e18_per_ohm_m_s": {"300 K": [0.44, 1.5, 8.6, null], "600 K": [1.8, 2.1, 8.3, null], "900 K": [4.1, 4.2, 8.3, null]}, "conductivity_over_relaxation_time_by_axis_1e18_per_ohm_m_s": {"a": {"300 K": [0.64, 2.2, 13, null], "600 K": [2.6, 3.0, 12, null], "900 K": [5.7, 6.0, 12, null]}, "c": {"300 K": [0.031, 0.077, null, null], "600 K": [0.27, 0.21, 0.45, null], "900 K": [null, null, null, null]}}, "undoped_seebeck_coefficient_microvolt_per_K": {"300 K": -29, "600 K": 1, "900 K": -11}, "undoped_seebeck_coefficient_with_scattering_by_density_of_states_microvolt_per_K": {"300 K": -34, "600 K": -41, "900 K": -52}, "undoped_seebeck_coefficient_by_axis_microvolt_per_K": {"a": {"300 K": -36, "600 K": -15, "900 K": -27}, "c": {"300 K": 208, "600 K": 278, "900 K": null}}, "undoped_conductivity_over_relaxation_time_1e18_per_ohm_m_s": {"300 K": 0.39, "600 K": 1.8, "900 K": 4.1}, "undoped_conductivity_over_relaxation_time_by_axis_1e18_per_ohm_m_s": {"a": {"300 K": 0.56, "600 K": 2.6, "900 K": 5.7}, "c": {"300 K": 0.032, "600 K": 0.28, "900 K": null}}, "undoped_carriers_of_each_sign_per_cm3": {"300 K": 1.2e+18, "600 K": 9.1e+18, "900 K": 2.8e+19}, "fermi_level_above_the_conduction_band_bottom_eV": {"300 K": [0.01, 0.07, 0.22, null], "600 K": [0.02, 0.05, 0.21, null], "900 K": [0.05, 0.06, 0.19, null]}, "conductivity_mass_in_electron_masses": {"300 K": [0.14, 0.19, 0.33, null], "600 K": [0.24, 0.25, 0.34, null], "900 K": [0.31, 0.32, 0.37, null]}, "seebeck_mass_in_electron_masses": {"300 K": [0.18, 0.25, 0.4, null], "600 K": [0.3, 0.31, 0.38, null], "900 K": [0.35, 0.35, 0.38, null]}, "highest_power_factor_over_relaxation_time_1e10_W_per_m_K2_s": {"300 K": 2.8, "600 K": 7.7, "900 K": null}, "doping_at_that_power_factor_per_cm3": {"300 K": 3e+19, "600 K": 8e+19, "900 K": null}, "seebeck_coefficient_at_that_power_factor_microvolt_per_K": {"300 K": -91, "600 K": -106, "900 K": null}, "with_a_coefficient_of_at_least_100_microvolt_per_K": {"highest_power_factor_over_relaxation_time_1e10_W_per_m_K2_s": {"300 K": 2.8, "900 K": 12}, "doping_at_that_power_factor_per_cm3": {"300 K": 2e+19, "900 K": 2e+20}, "seebeck_coefficient_at_that_power_factor_microvolt_per_K": {"300 K": -100, "900 K": -100}}, "gap_of_these_bands_eV": 0.02}, "structure": {"cell": {"a": 4.37, "c": 104.72}, "sites": [["Bi", "6c", 0, 0, 0.2365], ["Bi", "6c", 0, 0, 0.2979], ["Bi", "6c", 0, 0, 0.4693], ["Ge", "3a", 0, 0, 0], ["Te", "6c", 0, 0, 0.0519], ["Te", "6c", 0, 0, 0.1164], ["Te", "6c", 0, 0, 0.1809], ["Te", "6c", 0, 0, 0.349], ["Te", "6c", 0, 0, 0.4137]], "relaxed_in": "r²SCAN+rVV10", "starting_structure": "a guess, made by putting other elements into another crystal's structure, and relaxing or resizing it with learned potentials"}, "ground_state": {"method": "r²SCAN+rVV10", "program": "dft", "energy_above_hull_meV_per_atom": 7, "magnetic_order": "none"}, "notes_on_the_results": {"notes": ["The bands are r²SCAN's, corrected by a fit to HSE06's own levels at 46 k-points. Near the edges the fit misses a point that is left out of it by about 8 meV, on average.", "The bands have a gap of 0.02 eV, against a gap of 0.03 eV in r²SCAN with spin–orbit coupling. A narrow gap or an overlap can change much with the method, and these results with it. HSE06 was made self-consistent on a thin k-mesh, which can widen a narrow gap by about 0.05 eV.", "The sums count the calculated bands' states within 1.2 eV of the band edges, with BoltzTraP2's limit on the Fermi function's argument (fd._FD_XMAX) set to 60. For the second set, our script finds the mean squared velocity at each energy in bins of 0.005 meV, on up to eight randomly shifted k-meshes.", "BoltzTraP2 interpolated the bands from 712 k-points that symmetry leaves distinct, and misses further points near the edges by about 4 meV. The crystal's lattice planes lie up to 34.9 Å apart, so each k-point near a band edge was put on a line of 16 across the zone, at right angles to those planes. As a check, the sums were repeated with lines of half as many, and with a Fourier series that is smoother from one line to the next, and on a coarser mesh of the interpolated bands, each time with other random shifts. That changes the given tables of Seebeck coefficients and conductivities by 5% or less, with a coefficient's size taken as at least 86 μV/K and at most 500. Any that it changes by over 5%, or doesn't give, is null, as is an axis's coefficient wherever its conductivity is. So is any mass or power factor that rests on one, or itself changes by over 10%, or whose best doping isn't settled.", "The undoped crystal's own electrons and holes change the coefficient by 10 μV/K or more up to 10¹⁸ per cm³ at 300 K, up to 10¹⁹ at 600 K and up to 10²⁰ at 900 K, and the second set's often at heavier doping and lower temperature too. Those values hang on the gap, and on giving electrons and holes the same relaxation time.", "The undoped values hang on the gap, and the coefficient above all on the assumption that electrons and holes have the same relaxation time. At 600 K the two sets disagree even in its sign, so the bands alone don't settle it.", "A Seebeck coefficient is also null where the Fermi level would lie over 0.5 eV beyond the gap, which wasn't calculated.", "The values without an axis are for grains of all orientations side by side. It can conduct under 5% as well along c as it does at best, so the coefficient there is of little use, and a few carriers of the other sign can set it.", "The highest power factor is sought among the dopings of 10¹⁷ to 10²¹ per cm³ that give the coefficient the carriers' own sign, and leave the Fermi level within 0.5 eV of the gap. At 300 K its coefficient is under 100 μV/K in size, so the carriers' own conduction of heat would leave a poor thermoelectric."]}, "run_times": {"this_property": ["r²SCAN single point, 2 runs (17 atoms): 13 s (49 k-points) and 19 s (100 k-points) on 4 vCPUs (AMD EPYC).", "r²SCAN single point with band energies (17 atoms, 49 k-points, bands at 35 k-points): 15 s on 16 vCPUs (AMD EPYC).", "r²SCAN single point with band energies (17 atoms, 49 k-points, bands at 3 k-points): 13 s on 4 vCPUs (AMD EPYC).", "r²SCAN+SOC single point with band energies, 6 runs (17 atoms, 49 k-points): from 19 s (bands at 4 k-points) to 77 s (bands at 51 k-points) on 16 vCPUs (AMD EPYC), summing to 5.2 min.", "Gaussian-process model of a hybrid's correction to the bands, 4 runs: 2 to 3 s each on 4 vCPUs (AMD EPYC), summing to 9 s.", "HSE06+SOC single point with band energies, 7 runs (17 atoms, 16 k-points, bands at 6 k-points, light settings): 5.3 to 7.6 min each on 16 vCPUs (AMD EPYC), summing to 42 min.", "r²SCAN+SOC single point with band energies, 11 runs (17 atoms, 49 k-points, bands at 53 k-points): 55 s to 4.2 min each on 16 vCPUs (Intel Xeon), summing to 28 min.", "BoltzTraP2, band interpolation and Boltzmann transport, 4 runs (17 atoms, 17 bands): from 12 s (360 irreducible k-points) to 96 s (712 irreducible k-points) on 4 vCPUs (AMD EPYC), summing to 4.3 min.", "Together these used 20 vCPU-hours."]}}